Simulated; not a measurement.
{"formula": "Y(BH4)3", "space_group": "Fm-3c", "property": "doping limits", "method": {"name": "r²SCAN supercells of the charged native defects, at one k-point, corrected for their size, and set against HSE06's band edges", "program": "VASP 6.6.1, with our DFT code for the band edges and the permittivity, and pydefect 0.10.1 for the correction", "known_error": "Where two crystals' limits differed by 0.75 eV or more, the one with the lower value had reached the higher measured carrier density in 26 of 26 p-type pairs, mostly against three oxides, and 36 of 47 n-type ones, and in wide gaps the limits can be too hopeful by 0.7 eV or more."}, "notes": ["A limit is the Fermi level at which the first of these native defects costs nothing, and says nothing of whether a dopant dissolves or is shallow.", "The remaining notes are on the crystal's structure and ground state.", "The gap in r²SCAN is typically 20 to 30% too narrow, by our tests."], "caution": "Some of these results are doubtful; see the notes after them.", "values": {"host_band_gap_eV": 5.89, "p_type_limit_above_valence_band_eV": null, "n_type_limit_below_conduction_band_eV": -1.13, "growth_for_these_limits": "the one that needs the least gas", "are_only_lower_bounds": true}, "structure": {"cell": {"a": 10.993}, "sites": [["Y", "8b", 0, 0, 0], ["B", "24c", 0.25, 0, 0], ["H", "96i", 0, 0.0927, 0.1886]], "relaxed_in": "r²SCAN", "starting_structure": "a calculated one from the Open Quantum Materials Database"}, "ground_state": {"method": "r²SCAN", "program": "our DFT code", "energy_above_hull_meV_per_atom": 0, "magnetic_order": "none"}, "notes_on_the_results": {"notes": ["The limits are from vacancies of Y, B and H; the vacancy of a whole BH₄ ion; interstitial Y, B and H; the antisites Y on H, B on H, H on Y and H on B. Net charges are in brackets, with any spin. With its electrons paired, each is taken at its usual charges, or, if it has none, at growing charges of both signs, up to one that is too great for it, and beyond 4 only as far as its ions' full charges lead. Unpaired electrons are tried where one of those states has a level for them. A listed state needn't be the defect's stable one anywhere in the gap, and at a high charge may include carriers that the host traps beside it. No molecular ion was calculated as an interstitial. The supercell has 128 atoms, and its images lie 11.0 Å apart. There, at one mean-value k-point, away from Γ, VASP relaxed 36 defect structures with PBEsol, and then, with r²SCAN, each defect's best at each charge that it held. A relaxation stops, often at its first step in the second functional, once it is predicted to gain under 4 meV more in the first or 8 meV in the second, and that gain is counted. One that runs out of steps may have up to 50 meV left. The size correction (after Kumagai and Oba) uses a static permittivity of 5.0.", "Aligned by the mean electrostatic potential, HSE06's valence-band top lies 0.54 eV below r²SCAN's, and its conduction-band bottom 0.28 eV above r²SCAN's, whose gap is 5.07 eV with the supercell's settings. The chemical potentials are bounded by the crystal's competing phases, calculated in our DFT code with r²SCAN at 0 K, and by H₂ at 1000 K and 1 bar, with free energies from CODATA and the NIST-JANAF tables. Any lower form of its own formula is ignored.", "p-type limit: not settled, since the whole cell rearranged around Y on H (4+), which might pin first. The structures that did settle put it at 2.70 eV or more, counted from the valence-band top into the gap. With the Fermi level at that value, the BH₄ vacancy (+) costs nothing. This is with chemical potentials, counted from the elements at 0 K, of −2.28 eV for Y, −0.26 eV for B and −0.19 eV for H, in equilibrium with solid YH₃ from the Materials Project and solid YB₄ from the Materials Project. By these energies the crystal can't form from H₂ at 1000 K and 1 bar (−0.71 eV for H), so the growth that needs the least of that gas is taken, whether or not it is the best. For p-type doping it is usually the worst.", "In that growth, with the Fermi level at the valence-band top, the formation energies, in the order in which the donors would pin it, are −2.70 eV for the BH₄ vacancy (+), −6.80 eV for interstitial Y (3+), −2.20 eV for the H vacancy (+), −4.21 eV for interstitial Y (2+, spin 1/2), −4.17 eV for Y on H (2+), −5.06 eV for Y on H (3+, spin 1/2), −1.50 eV for interstitial H (+), −1.23 eV for B on H (2+), −0.28 eV for Y on H (+, spin 1/2) and 0.17 eV for B on H (+, spin 1/2). For interstitial B (3+) and B on H (4+) there is only a rough estimate from PBEsol, by which each would pin the Fermi level later. Around the BH₄ vacancy (+), its 2 nearest Y (at first 2.75 Å away) move about 0.15 Å outwards, counted from where the ion's middle was.", "n-type limit: −1.13 eV, counted from the conduction-band bottom into the gap, and so inside the band. Only with the Fermi level there would the H vacancy (−) cost nothing. This is in the same growth.", "In that growth, with the Fermi level at the conduction-band bottom, the formation energies, in the order in which the acceptors would pin it, are 1.13 eV for the H vacancy (−), 3.71 eV for the Y vacancy (3−), 3.49 eV for H on Y (2−), 1.97 eV for the B vacancy (−), 4.14 eV for H on B (2−), 4.61 eV for B on H (2−), 6.96 eV for the B vacancy (3−), 4.76 eV for the Y vacancy (2−, spin 1/2), 2.61 eV for interstitial H (−), 4.08 eV for B on H (−, spin 1/2), 5.00 eV for Y on H (−, spin 1/2) and 5.35 eV for H on Y (−, spin 1/2). Where a defect costs more at a greater charge, by these energies it never takes that charge with the Fermi level in the gap. Around the H vacancy (−), its nearest B (at first 1.22 Å away) moves about 0.1 Å inwards.", "HSE06 often falls short in a gap this wide. DD-RSH-CAM, a hybrid whose exact exchange follows the crystal's screening in r²SCAN, puts the band edges 8.2 eV apart, by our DFT code and without spin–orbit coupling. With its edges in place of HSE06's, the same defects would give an n-type limit of −0.23 eV. That can't be trusted across so large a difference, but the limits from HSE06 are probably too hopeful.", "The B vacancy (2−), H on B (−), Y on H (2−), B on H (4−) and B on H (3−) are left out, since each doesn't hold that charge here, and gives electrons to the conduction band or to distant atoms. Whether a defect holds a charge was tested only in PBEsol or r²SCAN, so a state that is left out might be held with the Fermi level between r²SCAN's band edge and HSE06's. The n-type limit lies beyond r²SCAN's own band edge, so such a state could pin the Fermi level sooner. A hole or an electron in a wide orbital that is made of a band's own states is taken to move with that band's edge from r²SCAN to HSE06. The formation energies above include that change, which is 0.56 eV for Y on H (−, spin 1/2). Far inside a band, a charge state that wasn't calculated can form first. So may one that the defect doesn't hold at the band's edge. Such a limit can therefore be too hopeful, by up to about 1 eV."]}, "run_times": {"this_property": ["Our DFT code, r²SCAN single point (32 atoms, 3×3×3 k-mesh): 4 s on 4 vCPUs (AMD EPYC).", "Our DFT code, HSE06 single point (32 atoms, 16 k-points): 14 s on 16 vCPUs (Intel Xeon).", "Our DFT code, r²SCAN single point with band energies (32 atoms, 4×4×4 k-mesh, bands at 4 k-points): 4 s on 4 vCPUs (AMD EPYC).", "Our DFT code, r²SCAN DFPT Γ-point phonons, permittivity and Born charges with their ground state (32 atoms, 3×3×3 k-mesh, further k-points of its own for the field's response): 15 s on 16 vCPUs (AMD EPYC).", "pydefect, finite-size charge corrections, 58 runs: 2 to 5 s each on 4 vCPUs, summing to 2.3 min.", "Our DFT code, r²SCAN DFPT permittivity and Born charges with their ground state (32 atoms, 3×3×3 k-mesh, further k-points of its own for the field's response): 10 s on 16 vCPUs (AMD EPYC).", "Our DFT code, RPA@r²SCAN dielectric matrix at one q-point with its ground state (32 atoms, 1 k-point, 1,385 empty bands, 150 eV screening cutoff): 11 s on 16 vCPUs (AMD EPYC).", "Our DFT code, DD-RSH-CAM single point (32 atoms, 16 k-points): 11 s on 16 vCPUs (AMD EPYC).", "Its runs, timed or not, include those on the perfect crystal, and any on an element, but not those behind its hull of competing phases."]}}